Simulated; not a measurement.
{"formula": "ZnRh2O4", "space_group": "Fd-3m", "property": "dielectric response", "method": {"name": "r²SCAN perturbation theory, at 0 K", "program": "dft", "known_error": "In our tests against measurements, in r²SCAN, electronic permittivities over 5, in transition metals' compounds, were typically 16% too high (12 crystals), and static ones under 20 in those compounds were 13% off (10, mostly measured at room temperature)."}, "notes": ["In our tests on crystals that have gaps under 1.5 eV and no Pb or Bi, the electronic permittivity was up to 40% off.", "The indices and the reflectance, at normal incidence, hold well below the gap and above the vibrations, and the polarisability is by Clausius and Mossotti's relation.", "Tensors have x along a and y in the plane of a and b, and a Born tensor is that of the atom at its site's listed position, with a row for each direction of the field.", "The listed frequencies are harmonic, at Γ and transverse, with each degenerate set given once. Stability away from Γ wasn't calculated.", "The remaining notes are on the crystal's structure and ground state.", "The gap of an oxide of Zn, Cd, In or tetravalent Sn in r²SCAN is often half the real one."], "values": {"static_permittivity": 11.0, "electronic_permittivity": 7.19, "ionic_permittivity": 3.84, "refractive_index": 2.68, "principal_refractive_indices": [2.682, 2.682, 2.682], "birefringence": 0.0, "reflectance_below_the_gap": 0.209, "electronic_polarisability_Å3_per_formula_unit": 12.4, "static_permittivity_tensor": [[11.0, 0, 0], [0, 11.0, 0], [0, 0, 11.0]], "electronic_permittivity_tensor": [[7.19, 0, 0], [0, 7.19, 0], [0, 0, 7.19]], "born_charges_e": [{"site": "Zn", "mean": 2.39}, {"site": "Rh", "mean": 2.86, "tensor": [[2.86, 0.53, 0.53], [0.53, 2.86, 0.53], [0.53, 0.53, 2.86]]}, {"site": "O", "mean": -2.03, "tensor": [[-2.03, -0.01, -0.01], [-0.01, -2.03, -0.01], [-0.01, -0.01, -2.03]]}], "infrared_active_frequencies_cm-1": [176, 301, 530, 566], "permittivity_that_each_adds": [0.97, 0.08, 2.77, 0.01], "other_optical_frequencies_cm-1": [170, 184, 289, 386, 464, 472, 478, 484, 500, 559, 602, 620], "highest_polar_longitudinal_frequency_cm-1": 626}, "structure": {"origin_choice": 2, "cell": {"a": 8.52}, "sites": [["Zn", "8a", 0.125, 0.125, 0.125], ["Rh", "16d", 0.5, 0.5, 0.5], ["O", "32e", 0.2599, 0.2599, 0.2599]], "relaxed_in": "r²SCAN", "starting_structure": "a measured one from the Crystallography Open Database"}, "ground_state": {"method": "r²SCAN", "program": "dft", "energy_above_hull_meV_per_atom": 0, "magnetic_order": "none"}, "notes_on_the_results": {"notes": ["Of the 3.84 that the ions add to the mean permittivity, 2.77 comes from the vibration at 530 cm⁻¹ (kinetic energy 78% O and 21% Rh) and 0.97 from that at 176 cm⁻¹ (69% Zn and 25% Rh). The polar vibrations' mean frequency, weighted by what each adds and taken over inverse squares, is 302 cm⁻¹.", "The lowest optical vibration's kinetic energy is 96% Zn, and the highest one's 100% O.", "The structure's symmetry forbids piezoelectricity."]}, "run_times": {"this_property": ["r²SCAN DFPT Γ-point phonons, permittivity and Born charges with their ground state (14 atoms, 5×5×5 k-mesh, 6×6×6 k-mesh for the field's response in a reduced basis): 4.4 min on 16 vCPUs (AMD EPYC)."]}}